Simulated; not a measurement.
{"formula": "Zr3Ti2Rh3", "space_group": "Immm", "property": "plasma frequency and Fermi velocity", "method": {"name": "r²SCAN", "program": "The DFT code and BoltzTraP2 26.3.1", "known_error": "In our tests on 28 metals, its plasma frequencies missed the measured ones by 13% in the median and were mostly too high, most of all in the magnets Fe and FeSn, at 1.7 and 2.6 times the measured."}, "notes": ["BoltzTraP2 interpolated the bands from 1728 irreducible k-points. The sums over the Fermi surface are at 300 K, without spin–orbit coupling. The plasma frequency is Drude's, unscreened. All electrons are taken to have one mean free path λ, which isn't calculated. Correlations that make electrons heavier are left out.", "These are the figures of the magnetic order that is given, and can change much with that order.", "The remaining notes are on the crystal's structure and ground state.", "r²SCAN can give a metal moments that are too large, or that the real one lacks, and can choose the wrong order."], "caution": "The crystal's structure or ground state is in some doubt; see the notes after the results.", "values": {"plasma_frequency_eV": 3.91, "rms_fermi_velocity_1e5_m_per_s": 3.67, "resistivity_times_mean_free_path_1e-16_ohm_m2": 12.7, "lowest_plasma_frequency_eV": 2.53, "highest_plasma_frequency_eV": 4.87, "resistivity_times_mean_free_path_along_best_axis_1e-16_ohm_m2": 8.29, "resistivity_times_mean_free_path_along_worst_axis_1e-16_ohm_m2": 26.8, "spin_polarisation_of_current_percent": 1}, "structure": {"cell": {"a": 3.367, "b": 4.466, "c": 18.617}, "sites": [["Zr", "2a", 0, 0, 0], ["Zr", "4j", 0.5, 0, 0.3753], ["Ti", "4i", 0, 0, 0.2419], ["Rh", "2c", 0.5, 0.5, 0], ["Rh", "4j", 0.5, 0, 0.1243]], "relaxed_in": "r²SCAN", "starting_structure": "a calculated one from the Alexandria database"}, "ground_state": {"method": "r²SCAN", "program": "dft", "energy_above_hull_meV_per_atom": 94, "magnetic_order": "ferromagnetic", "kind_of_order_is_decided_in_this_method": false}, "notes_on_the_results": {"notes": ["The plasma frequency is 4.87 eV along a, 3.96 along b and 2.53 along c, with a root mean square of 3.91.", "The resistivity times λ is 8.29 × 10⁻¹⁶ Ω m² along a, 12.8 along b and 26.8 along c, with a harmonic mean of 12.7.", "The mean plasma frequency is 2.78 eV for the majority spin and 2.74 eV for the minority spin, which add in squares. In these sums the two spins have 0.39 and 0.37 states per eV and atom, with root-mean-square velocities of 3.65 and 3.69 × 10⁵ m/s. With one relaxation time, the current's spin polarisation is 1%, in favour of the majority spin.", "The remaining notes are on the crystal's structure and ground state.", "The magnetic order is undecided, since the lowest states are too close to rank with confidence."]}, "run_times": {"this_property": ["r²SCAN single point with band energies, 9 runs (8 atoms, 960 k-points, spin-polarised): from 28 s (bands at 268 k-points) to 84 s (bands at 684 k-points) on 16 vCPUs (Intel Xeon), summing to 7.9 min.", "BoltzTraP2, band interpolation and Boltzmann transport, 4 runs (8 atoms, 17 bands): from 7 s (268 irreducible k-points) to 31 s (1,728 irreducible k-points) on 4 vCPUs (AMD EPYC), summing to 56 s.", "Together these used 2.2 vCPU-hours."]}}